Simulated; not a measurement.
{"formula": "GeP2S6", "space_group": "R3", "property": "one free layer's structure and bands, and the energy to peel it off the crystal", "method": {"name": "r²SCAN+rVV10, with HSE06 for the gap that is marked so", "program": "dft", "known_error": "In our tests its exfoliation energies lay within the wide scatter of measurements for three crystals and 35% under the one measurement for a fourth, the gaps of 11 monolayers were on average a fifth narrower than tunnelling spectra give on a substrate (which itself narrows them), and the ionisation energies of three dichalcogenides were within 0.15 eV of the usual values on a substrate, so that with the narrow gaps their affinities came out 0.4 to 0.6 eV too large, while wide-gap BN's ionisation energy was 1.5 eV too small. Those tests were all without HSE06."}, "notes": ["The layer's values leave out spin–orbit coupling.", "The shortest contact between the crystal's layers is S–S.", "The layer was relaxed with about 14 Å of vacuum between its images, keeping its symmetry, and wasn't tested for distortions or unstable vibrations. Its cell is converged to about 0.3% by its stress, with any steps made between relaxations in fixed cells.", "The space group and the ground state are the bulk crystal's, as are the sizes of the errors in the later notes, though their warnings about the method hold for the layer too.", "The remaining notes are on the crystal's structure and ground state.", "The gap in r²SCAN+rVV10 is typically 20 to 30% too narrow, by our tests."], "caution": "Some of these results are doubtful; see the notes after them.", "values": {"exfoliation_energy_meV_per_Å2": 17.3, "exfoliation_energy_meV_per_atom": 58, "layer_band_gap_eV": 1.36, "layer_gap_is_direct": true, "layer_valence_top_at": "K", "layer_conduction_bottom_at": "K", "layer_band_gap_hse06_eV": 2.0, "layer_ionisation_energy_eV": 6.47, "layer_electron_affinity_eV": 5.11, "layer_magnetic_order": "none", "layer_thickness_between_outermost_nuclei_Å": 3.19, "layer_strain_when_freed_percent": 0.2, "layer_spacing_in_the_crystal_Å": 6.38, "shortest_contact_between_layers_Å": 3.7}, "structure": {"free_layer": {"layer_group_in_its_standard_setting": "p312", "cell": {"a": 5.893, "b": 5.893, "gamma": 120.0}, "columns": ["element", "x", "y", "height_Å"], "atoms": [["Ge", 0.0, 0.0, 0.0], ["P", 0.3333, 0.6667, -1.092], ["P", 0.3333, 0.6667, 1.092], ["S", 0.0123, 0.6908, -1.594], ["S", 0.3092, 0.3215, -1.594], ["S", 0.6785, 0.9877, -1.594], ["S", 0.0123, 0.3215, 1.594], ["S", 0.3092, 0.9877, 1.594], ["S", 0.6785, 0.6908, 1.594]], "relaxed_in": "r²SCAN+rVV10"}, "bulk_crystal": {"cell": {"a": 5.881, "c": 19.144}, "sites": [["Ge", "3a", 0, 0, 0], ["P", "3a", 0, 0, 0.2755], ["P", "3a", 0, 0, 0.39], ["S", "9b", 0.0113, 0.3548, 0.7497], ["S", "9b", 0.0129, 0.6565, 0.5833]], "relaxed_in": "r²SCAN+rVV10", "starting_structure": "a calculated one from the Alexandria database"}}, "ground_state": {"method": "r²SCAN+rVV10", "program": "dft", "energy_above_hull_meV_per_atom": 14, "magnetic_order": "none"}, "notes_on_the_results": {"notes": ["Where the edges lie is less sure than the gap, since other valleys may come close.", "In HSE06, by the DFT code, at the same positions and without spin–orbit coupling, the layer's gap is 2.00 eV, direct or nearly so. The crystal's gap in HSE06 is 1.79 eV."]}, "run_times": {"this_property": ["r²SCAN+rVV10 single point, 8 runs (9 atoms): from 11 s to 19 s (both of those: 80 k-points) on 4 vCPUs (AMD EPYC), summing to 1.9 min.", "r²SCAN+rVV10 relaxation in a fixed cell, 3 runs (9 atoms, 16 k-points, cell with vacuum): from 15 s (4 steps) to 17 s (6 steps) on 4 vCPUs (AMD EPYC), summing to 49 s.", "r²SCAN+rVV10 single point with band energies, 2 runs (9 atoms, 16 k-points, cell with vacuum): 20 s (bands at 15 k-points) and 21 s (bands at 18 k-points) on 4 vCPUs (AMD EPYC).", "HSE06 single point with band energies, 2 runs (9 atoms): 31 s (81 k-points, bands at 5 k-points) and 42 s (48 k-points, bands at 3 k-points) on 16 vCPUs (AMD EPYC).", "Together these used 33 vCPU-minutes."]}}